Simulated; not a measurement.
{"formula": "C14H18CuMo4N10O13", "space_group": "P-1", "property": "effective masses", "method": {"name": "r²SCAN+rVV10 without spin–orbit coupling or phonons, as the bare bands' conductivity masses, averaged over each edge's carriers at 300 K", "program": "The DFT code and BoltzTraP2 26.3.1"}, "notes": ["A carrier's mass is the harmonic mean over directions.", "The distance to the next band is the least at one k-point, among the states within 0.1 eV of the edge.", "A density-of-states mass is that of one band with both spins which would hold as many carriers.", "The moments are held in their order, which a real crystal may have lost at 300 K. Another order, even of nearly the same energy, can halve or double a heavy mass.", "Values are capped at 50 mₑ. A heavier mass is only rough, and the interpolation's noise can make it far too light.", "Coordinates of k are in the reciprocal axes of the conventional cell.", "The remaining notes are on the crystal's structure and ground state.", "r²SCAN binds monovalent Cu in oxides too weakly against divalent Cu and the metal, by about 0.1 eV for each Cu atom in our test against measurement. So it makes Cu₂O unstable against CuO and Cu, though the real one is stable.", "Without a U, the gap in r²SCAN+rVV10 of a compound with moments on an open d shell can be several times too narrow.", "r²SCAN+rVV10 can choose the wrong magnetic order, or give one to a crystal that really has none."], "caution": "Some of these results are doubtful; see the notes after them.", "structure": {"cell": {"a": 7.653, "b": 8.137, "c": 10.301, "alpha": 72.91, "beta": 87.89, "gamma": 79.97}, "sites": [["Cu", "1a", 0, 0, 0], ["Mo", "2i", 0.1619, 0.388, 0.8981], ["Mo", "2i", 0.4124, 0.6521, 0.0719], ["C", "2i", 0.1338, 0.9576, 0.2781], ["C", "2i", 0.1451, 0.3032, 0.5282], ["C", "2i", 0.2321, 0.118, 0.5606], ["C", "2i", 0.2408, 0.1966, 0.2423], ["C", "2i", 0.2561, 0.0065, 0.4801], ["C", "2i", 0.3429, 0.8433, 0.5606], ["C", "2i", 0.3976, 0.6812, 0.5211], ["O", "1c", 0, 0.5, 0], ["O", "2i", 0.0566, 0.2188, 0.88], ["O", "2i", 0.1273, 0.5415, 0.7447], ["O", "2i", 0.2853, 0.8401, 0.9744], ["O", "2i", 0.3086, 0.5818, 0.2231], ["O", "2i", 0.3538, 0.4816, 0.9861], ["O", "2i", 0.3973, 0.2633, 0.8714], ["N", "2i", 0.1175, 0.0415, 0.1484], ["N", "2i", 0.1868, 0.1903, 0.1254], ["N", "2i", 0.2106, 0.0519, 0.3415], ["N", "2i", 0.3047, 0.0186, 0.6817], ["N", "2i", 0.371, 0.8523, 0.6847], ["H", "2i", 0.0273, 0.3257, 0.4643], ["H", "2i", 0.0962, 0.8328, 0.326], ["H", "2i", 0.1084, 0.3413, 0.6198], ["H", "2i", 0.2318, 0.3907, 0.4696], ["H", "2i", 0.2834, 0.6201, 0.5144], ["H", "2i", 0.3001, 0.2996, 0.2589], ["H", "2i", 0.3062, 0.0524, 0.769], ["H", "2i", 0.4616, 0.707, 0.4221], ["H", "2i", 0.4879, 0.5874, 0.5977]], "relaxed_in": "r²SCAN+rVV10", "starting_structure": "a measured one from the Crystallography Open Database"}, "values": {"electron_mass_mₑ": 12, "electron_masses_by_direction_mₑ": {"along b": 4.4, "normal to the bc plane": "over 50", "at 2° from the normal to the ab plane": "over 50"}, "electron_mass_within_layers_mₑ": 8.2, "electron_density_of_states_mass_mₑ": 6.2, "effective_density_of_conduction_states_at_300_K_per_cm3": 3.9e+20, "conduction_bottom_at": "zone-boundary point k = (0.5, 0, −0.5)", "distance_to_the_next_conduction_band_of_its_spin_eV": 0.53, "distance_to_the_conduction_bottom_of_the_other_spin_eV": 0.61, "hole_mass_mₑ": 31, "hole_masses_by_direction_mₑ": {"at 13° from c": 18, "at 17° from the normal to the ac plane": 36, "at 11° from the normal to the bc plane": "over 50"}, "hole_mass_within_layers_mₑ": 42, "hole_density_of_states_mass_mₑ": 8.4, "effective_density_of_valence_states_at_300_K_per_cm3": 6.1e+20, "valence_top_at": "zone-boundary point k = (0, 0.5, 0.5)", "distance_to_the_next_valence_band_of_its_spin_eV": 0.0, "distance_to_the_valence_top_of_the_other_spin_eV": 0.05}, "ground_state": {"method": "r²SCAN+rVV10", "program": "dft", "energy_above_hull_meV_per_atom": 195, "magnetic_order": "ferromagnetic", "kind_of_order_is_decided_in_this_method": false}, "notes_on_the_results": {"notes": ["Electrons, whose edge lies at the zone-boundary point k = (0.5, 0, −0.5): 4.44 mₑ along b, 53 normal to the bc plane and 1200 at 2° from the normal to the ab plane, with a harmonic mean of 12.3. Within the layers the mass runs from 4.44 mₑ along b to 53 normal to the bc plane, with a harmonic mean of 8.20, or 8.16 with the heavier counted as 50. Their density-of-states mass, that of one band with both spins which would hold as many carriers as all their valleys do, is 6.22 mₑ. At the edge's own wavevector, the next band of its spin lies 0.86 eV higher. Among the states within 0.1 eV of the edge, that vertical distance falls to about 0.53 eV. The other spin's edge lies about 0.61 eV higher.", "Holes, whose edge lies at the zone-boundary point k = (0, 0.5, 0.5): 18.0 mₑ at 13° from c, 35.6 at 17° from the normal to the ac plane and 69 at 11° from the normal to the bc plane, with a harmonic mean of 30.6. Within the layers the mass runs from 29.8 mₑ at 12° from b to 68 at 12° from the normal to the bc plane, with a harmonic mean of 41.5, or 37.3 with the heavier counted as 50. Their density-of-states mass, that of one band with both spins which would hold as many carriers as all their valleys do, is 8.35 mₑ. At the edge's own wavevector, the next band of its spin lies 0.09 eV lower. Among the states within 0.1 eV of the edge, that vertical distance falls to zero. The other spin's edge lies about 0.05 eV lower.", "HSE06 puts the valence top at zone-boundary point k = (0, 0.5, 0), so the holes' masses may differ from these.", "The gap of these bands, 1.70 eV, is well under HSE06's, 3.11, but HSE06 can overstate the gaps of such compounds, so either may be the nearer.", "The remaining notes are on the crystal's structure and ground state.", "The magnetic order is undecided, since the lowest states are too close to rank with confidence. The spins lie 7.7 Å or more apart and hardly couple, so they would be paramagnetic at all but the lowest temperatures.", "The gap depends on the order: in r²SCAN+rVV10 and on the same k-points, another state, with opposed spins and no net moment, has a gap that is 0.06 eV wider."], "on_the_method": {"known_error": "We have no test on magnets or on bands as narrow as its electrons' and holes', whose masses depend strongly on the functional, and whose real carriers often hop as small polarons."}}, "run_times": {"this_property": ["r²SCAN+rVV10 single point with band energies, 6 runs (60 atoms, 80 k-points, spin-polarised): from 59 s (bands at 1 k-point) to 3.3 min (bands at 320 k-points) on 16 vCPUs (AMD EPYC), summing to 13 min.", "BoltzTraP2, band interpolation and Boltzmann transport (60 atoms, 9 bands, 320 irreducible k-points): 6 s on 4 vCPUs (AMD EPYC).", "Together these used 3.4 vCPU-hours."]}}